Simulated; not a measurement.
{"formula": "BaMnZnP", "space_group": "P4/nmm", "property": "electric field gradients and quadrupole couplings", "method": {"name": "r²SCAN+rVV10", "program": "dft", "known_error": "In our tests on 74 crystals, none a known magnet or with a U, 83 quadrupole couplings lay typically 10% from the measured ones, but small ones can be far off, and in four salts with nearly degenerate d orbitals Fe's Mössbauer splittings were mostly 1.6 to 3 times too large."}, "notes": ["The gradients are for atoms at rest. Vzz is the tensor's principal value of largest size. A coupling is the size of eQVzz/h, for the isotope's tabulated quadrupole moment Q (Stone, IAEA, INDC(NDS)-0833, 2021).", "The gradients are those of the magnetic state, whose order, uneven filling of the orbitals or slight distortion can give a site a gradient or an asymmetry that the structure's symmetry forbids. Where it makes a site's atoms differ, the largest is given. An NQR line leaves out the hyperfine field of that order, which would split it.", "The remaining notes are on the crystal's structure and ground state.", "r²SCAN+rVV10 can give a metal moments that are too large, or that the real one lacks, and can choose the wrong order."], "caution": "Some of these results are doubtful; see the notes after them.", "structure": {"origin_choice": 2, "cell": {"a": 3.974, "c": 12.067}, "sites": [["Ba", "2c", 0.25, 0.25, 0.2574], ["Mn", "2a", 0.75, 0.25, 0], ["Zn", "2b", 0.75, 0.25, 0.5], ["P", "2c", 0.25, 0.25, 0.8841]], "relaxed_in": "r²SCAN+rVV10", "starting_structure": "a calculated one from the Alexandria database"}, "values": {"sites": {"Ba": {"Vzz_1e21_V_per_m2": -10.4, "asymmetry": 0.0, "isotope": "137Ba", "quadrupole_coupling_size_MHz": 59.2, "highest_NQR_line_MHz": 29.6}, "Mn": {"Vzz_1e21_V_per_m2": 1.57, "asymmetry": 0.0, "Vzz_axis": "along c", "isotope": "55Mn", "quadrupole_coupling_size_MHz": 12.6, "highest_NQR_line_MHz": 3.77}, "Zn": {"Vzz_1e21_V_per_m2": 1.48, "asymmetry": 0.0, "isotope": "67Zn", "quadrupole_coupling_size_MHz": 4.35, "highest_NQR_line_MHz": 1.31}, "P": {"Vzz_1e21_V_per_m2": -0.65, "asymmetry": 0.0}}}, "ground_state": {"method": "r²SCAN+rVV10", "program": "dft", "energy_above_hull_meV_per_atom": 129, "magnetic_order": "antiferromagnetic"}, "notes_on_the_results": {"notes": ["By Löwdin's projections, Mn's d orbitals hold 5.61 electrons, and dxy + dx²−y² − (dxz + dyz)/2 − dz² is +0.01, with z along the axis of Vzz. These counts move charge from anions to cations, so they compare only between sites with like neighbours, and to about 0.03 electron. A positive imbalance makes Vzz more positive, but uneven p orbitals, which aren't counted, often outweigh it.", "At Ba, Zn and P, a coarser mesh of k-points may change the gradient by up to a quarter, or by 0.04 × 10²¹ V/m² where it is small."]}, "run_times": {"this_property": ["r²SCAN+rVV10 single point with electric field gradients, 2 runs (8 atoms, spin-polarised): 53 s (972 k-points) and 81 s (2,250 k-points) on 16 vCPUs (AMD EPYC).", "r²SCAN+rVV10 single point (8 atoms, 486 k-points, spin-polarised): 36 s on 16 vCPUs (AMD EPYC).", "Together these used 45 vCPU-minutes."]}}